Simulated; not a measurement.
{"formula": "K3InSb2", "space_group": "Ibam", "property": "refractive index and optical absorption", "method": {"name": "r²SCAN+rVV10 by independent particles, moved to HSE06's gap, without excitons, local fields, phonons or spin–orbit coupling", "program": "dft", "known_error": "In our tests on 54 crystals with direct gaps over 1.2 eV, it missed the refractive index measured below the gap by 3% on average, while Abbe numbers were about a quarter too high, and absorption near the edge was often only half the measured."}, "notes": ["The onsets share the error of HSE06's gap. In our tests on 150 semiconductors to which it gave 1 to 4 eV, HSE06 missed the measured gap by 0.3 eV on average, and was up to about 1 eV too narrow in ionic ones.", "The remaining notes are on the crystal's structure and ground state.", "Without spin–orbit coupling, a narrow gap in r²SCAN+rVV10 of a compound of Sb, Te, Hg or Tl can be too wide as well as too narrow.", "With spin–orbit coupling a gap in r²SCAN+rVV10 is usually too narrow, so it needn't be nearer the real one than the gap without."], "caution": "Some of these results are doubtful; see the notes after them.", "values": {"refractive_index_at_long_wavelengths": 2.76, "electronic_permittivity": 7.6, "refractive_index_at_589_nm": 3.19, "refractive_index_at_589_nm_by_polarisation": {"along a": 3.1, "along b": 2.95, "along c": 3.48}, "birefringence_at_long_wavelengths": 0.169, "birefringence_at_589_nm": 0.53, "abbe_number": null, "onset_of_direct_absorption_at_1_per_μm_eV": 1.51, "onset_above_band_gap_eV": 0.06, "onset_of_direct_absorption_at_10_per_μm_eV": 1.71, "direct_absorption_at_589_nm_per_μm": 13, "efficiency_of_an_ideal_solar_cell_0.5_μm_thick_by_direct_absorption_percent": 30.7}, "structure": {"cell": {"a": 8.242, "b": 15.346, "c": 7.378}, "sites": [["K", "4a", 0, 0, 0.25], ["K", "8j", 0.2035, 0.3248, 0], ["In", "4b", 0.5, 0, 0.25], ["Sb", "8j", 0.1975, 0.6017, 0]], "relaxed_in": "r²SCAN+rVV10", "starting_structure": "a calculated one, made by putting other elements into a structure from the Materials Project or the Crystallography Open Database and relaxing it with the learned potential PET-OMat"}, "ground_state": {"method": "r²SCAN+rVV10", "program": "dft", "energy_above_hull_meV_per_atom": 0, "magnetic_order": "none"}, "notes_on_the_results": {"notes": ["Every transition is moved up by 0.23 eV, which makes the least direct gap 1.45 eV, as in HSE06. That is also its band gap.", "The transition across r²SCAN+rVV10's least direct gap, at Γ, is allowed: its Kane energy 2|p|²/m is 2.42 eV, as a mean over polarisations (7.3 along a, 0.00 along b and 0.00 along c). Another strong transition lies only 0.06 eV higher, and isn't counted.", "The polarisations' onsets lie close together: their spread, from where one reaches 1 per μm to where all do, is 0.07 eV.", "Up to 8 eV, the mean ε₂, smoothed by 0.1 eV, has a peak of 12 at 3.5 eV.", "Light of 589 nm lies above the direct gap, so the index there is the real part of a complex one, which we haven't tested and which can change fast with the wavelength. The mean index doesn't rise from 656 nm to 486, where it is 3.21 and 3.15, so it has no Abbe number.", "Sunlight (AM1.5G) offers 30.9 mA/cm² above the band gap of 1.45 eV, of which a film 500 nm thick on a mirror, with no reflection at its front, absorbs 29.0. With only the radiative loss of a perfect absorber with that gap, a film's efficiency would be 30.7%.", "Spin–orbit coupling, which is left out, narrows the least direct gap by 0.21 eV, and may move the onsets by as much."]}, "run_times": {"this_property": ["HSE06 single point with band energies (12 atoms, 32 k-points, bands at 6 k-points): 25 s on 16 vCPUs (AMD EPYC).", "r²SCAN+rVV10 single point with independent-particle optics (12 atoms, 48 k-points, 149 bands, k·p interpolation between the k-points): 2.0 min on 4 vCPUs (Intel Xeon).", "r²SCAN+rVV10 single point with independent-particle optics (12 atoms, 48 k-points, 1 k-point for the optics, 22 empty bands): 64 s on 4 vCPUs (Intel Xeon).", "Together these used 19 vCPU-minutes."]}}